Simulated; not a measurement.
{"formula": "K4Co3F12", "space_group": "C2/m", "property": "effective masses", "method": {"name": "r²SCAN+U without spin–orbit coupling or phonons, as the bare bands' conductivity masses, averaged over each edge's carriers at 300 K", "program": "The DFT code and BoltzTraP2 26.3.1"}, "notes": ["A carrier's mass is the harmonic mean over directions.", "The distance to the next band is the least at one k-point, among the states within 0.1 eV of the edge.", "A density-of-states mass is that of one band with both spins which would hold as many carriers.", "The moments are held in their order, which a real crystal may have lost at 300 K. Another order, even of nearly the same energy, can halve or double a heavy mass.", "Values are capped at 50 mₑ. A heavier mass is only rough, and the interpolation's noise can make it far too light.", "These masses can depend strongly on the U, and with the same U two codes differed by a quarter in one of our tests. Real carriers in such a crystal may hop as small polarons, which are left out.", "Coordinates of k are in the reciprocal axes of the conventional cell.", "The remaining notes are on the crystal's structure and ground state.", "In our tests on five chlorides and bromides, the gap in r²SCAN with a U was up to 1.5 eV too narrow. We have tested no fluoride, whose gap may be several eV too narrow.", "r²SCAN+U can choose the wrong magnetic order, or give one to a crystal that really has none.", "With a U, an order of the d orbitals can distort a crystal far more than it really does."], "caution": "Some of these results are doubtful; see the notes after them.", "values": {"electron_mass_mₑ": 46, "electron_masses_by_direction_mₑ": {"along b": 34, "along a": 36, "normal to the ab plane": "over 50"}, "electron_density_of_states_mass_mₑ": 14, "effective_density_of_conduction_states_at_300_K_per_cm3": 1.3e+21, "conduction_bottom_at": "zone-boundary point k = (1, 0, 0)", "distance_to_the_next_conduction_band_of_its_spin_eV": 0.0, "distance_to_the_conduction_bottom_of_the_other_spin_eV": 2.53, "hole_mass_mₑ": 35, "hole_masses_by_direction_mₑ": {"along a": 20, "along b": 28, "normal to the ab plane": "over 50"}, "hole_density_of_states_mass_mₑ": 14, "effective_density_of_valence_states_at_300_K_per_cm3": 1.3e+21, "valence_top_at": "zone-boundary point k = (1, 0, 0)", "distance_to_the_next_valence_band_of_its_spin_eV": 0.0, "distance_to_the_valence_top_of_the_other_spin_eV": 0.87}, "structure": {"cell": {"a": 9.884, "b": 5.689, "c": 9.769, "beta": 109.32}, "sites": [["K", "4i", 0.1391, 0, 0.4122], ["K", "4i", 0.29, 0, 0.8662], ["Co", "2a", 0, 0, 0], ["Co", "4i", 0.4182, 0, 0.2551], ["F", "4i", 0.2086, 0, 0.1278], ["F", "4i", 0.3833, 0, 0.6409], ["F", "8j", 0.0489, 0.2612, 0.8807], ["F", "8j", 0.1224, 0.2516, 0.6447]], "relaxed_in": "r²SCAN+U (U = 2.3 eV on Co)", "starting_structure": "a guess, made by putting other elements into another crystal's structure, and relaxing or resizing it with learned potentials"}, "ground_state": {"method": "r²SCAN+U", "program": "dft", "energy_above_hull_meV_per_atom": 4, "magnetic_order": "ferrimagnetic", "kind_of_order_is_decided_in_this_method": false}, "notes_on_the_results": {"notes": ["Electrons, whose edge lies at the zone-boundary point k = (1, 0, 0): 34.4 mₑ along b, 36.5 along a and 120 normal to the ab plane, with a harmonic mean of 46.2. Their density-of-states mass, that of one band with both spins which would hold as many carriers as all their valleys do, is 13.6 mₑ. At the edge's own wavevector, the next band of its spin lies 0.03 eV higher. Among the states within 0.1 eV of the edge, that vertical distance falls to zero. The other spin's edge lies about 2.53 eV higher.", "Holes, whose edge lies at the zone-boundary point k = (1, 0, 0): 19.8 mₑ along a, 27.9 along b and over 5100 normal to the ab plane, with a harmonic mean of 34.6. Their density-of-states mass, that of one band with both spins which would hold as many carriers as all their valleys do, is 13.7 mₑ. At the edge's own wavevector, the next band of its spin lies 0.14 eV lower. Among the states within 0.1 eV of the edge, that vertical distance falls to zero. The other spin's edge lies about 0.87 eV lower.", "The gap of these bands, 1.45 eV, is well under HSE06's, 2.53, but HSE06 can overstate the gaps of such compounds, so either may be the nearer.", "The remaining notes are on the crystal's structure and ground state.", "The crystal's relaxation began in space group R-3m with 19 atoms in the primitive cell, and didn't keep that symmetry.", "The magnetic order is undecided, since the lowest states are too close to rank with confidence."], "on_the_method": {"known_error": "We have no test on magnets or on bands as narrow as its electrons' and holes', whose masses depend strongly on the functional and the U, and whose real carriers often hop as small polarons."}}, "run_times": {"this_property": ["r²SCAN+U single point with band energies, 5 runs (19 atoms, 160 k-points, spin-polarised): from 21 s (bands at 1 k-point) to 99 s (bands at 320 k-points) on 16 vCPUs (Intel Xeon), summing to 4.4 min.", "BoltzTraP2, band interpolation and Boltzmann transport (19 atoms, 6 bands, 69 irreducible k-points): 4 s on 4 vCPUs (AMD EPYC).", "Together these used 71 vCPU-minutes."]}}